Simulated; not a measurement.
{"formula": "Ga2CrPuO8", "space_group": "Cmmm", "property": "band gap", "method": {"name": "HSE06, without phonons or spin–orbit coupling", "program": "dft", "known_error": "We have no test on such magnets, and in our tests on four magnetic dioxides of actinides HSE06 missed the measured gap by 0.3 eV on average."}, "notes": ["The least direct gap is taken within one spin.", "HSE06 can hold up moments and open a false gap in a compound that is really a metal, as many with one d electron or a mixed valence are.", "HSE06 with spin–orbit coupling isn't set up here for magnets.", "Spin–orbit coupling, which is left out, splits a partly filled f shell, and may change this gap markedly.", "Coordinates of k are in the reciprocal axes of the conventional cell.", "The remaining notes are on the crystal's structure and ground state.", "A partly filled 5f shell has several states in r²SCAN, and a calculation can end in one that is up to 0.1 eV per atom above the lowest, with another gap and another ranking of the magnetic orders.", "r²SCAN puts the filled 5f levels of plutonium too high and the empty ones too low, so the real gap may be much wider than r²SCAN's, as it was by 1.5 to 2 eV in our tests of three dioxides.", "The ground state's two gaps alone don't show whether spin–orbit coupling has inverted the bands.", "r²SCAN can choose the wrong magnetic order, or give one to a crystal that really has none."], "caution": "The crystal's structure or ground state is in some doubt; see the notes after the results.", "structure": {"cell": {"a": 6.433, "b": 6.551, "c": 6.136}, "sites": [["Ga", "4k", 0, 0, 0.2356], ["Cr", "2b", 0.5, 0, 0], ["Pu", "2c", 0.5, 0, 0.5], ["O", "4g", 0.2072, 0, 0], ["O", "4h", 0.1844, 0, 0.5], ["O", "8n", 0, 0.3042, 0.2335]], "relaxed_in": "r²SCAN", "starting_structure": "a calculated one from the Alexandria database"}, "values": {"band_gap_eV": 1.67, "gap_type": "indirect", "valence_top_at": "zone-boundary point k = (0, 0, 0.5)", "conduction_bottom_at": "zone-boundary point k = (0.5, 0.5, 0.5)", "least_direct_gap_eV": 2.17, "least_direct_gap_at": "zone-boundary point k = (0, 0, 0.5)", "band_gap_with_spin_orbit_eV": null}, "ground_state": {"method": "r²SCAN", "program": "dft", "energy_above_hull_meV_per_atom": 126, "band_gap_eV": 0.06, "band_gap_with_spin_orbit_eV": 0.09, "magnetic_order": "ferromagnetic", "kind_of_order_is_decided_in_this_method": false}, "notes_on_the_results": {"notes": ["Both edges belong to the majority spin.", "The remaining notes are on the crystal's structure and ground state.", "The ground state's moments on plutonium are the spins alone, without the orbital moments that spin–orbit coupling brings. The real moments on plutonium, and their order, may be quite different, or they may vanish.", "The magnetic order is undecided, since the lowest states are too close to rank with confidence.", "The gap depends on the order: in r²SCAN and on the same k-points, another state, with opposed spins and no net moment, has a gap of 0.39 eV."]}, "run_times": {"this_property": ["HSE06 single point with band energies, 2 runs (12 atoms, 64 k-points, bands at 3 k-points, spin-polarised): 74 s to 3.1 min each on 16 vCPUs (Intel Xeon).", "PBEsol+U single point, 8 runs (12 atoms, 32 k-points, spin-polarised): 10 s to 1.8 min each on 4 vCPUs (Intel Xeon), summing to 3.6 min.", "PBEsol+U search for the lowest filling of the orbitals (12 atoms, 32 k-points, spin-polarised, light settings): 2.7 min on 4 vCPUs (Intel Xeon).", "Together these used 95 vCPU-minutes."]}}